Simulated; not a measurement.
{"formula": "CePaTe4", "space_group": "Imm2", "property": "magnetic ground state among collinear orders", "method": {"name": "r²SCAN+rVV10", "program": "dft", "known_error": "On compounds of Ce, Yb and the actinides in our tests, it told rightly whether a magnet has a net moment or is an antiferromagnet in 29 of 41, and gave moments to 30 of 43 that have no magnetic order. Its competing phases and elements may have used any of our builds. Put on one zero, their energies agreed within 0.13 meV per atom in nine of ten, but about one magnetic run in fifty ended in another state."}, "notes": ["The moments are spins alone, and a site's is that within a sphere whose radius is about 0.4 of its atom's shortest bond.", "A label such as Te1 counts that element's sites, in the structure's order.", "The values with spin–orbit coupling rest on a further run, with no atom moved and the spins started along c. All the others leave it out. A small change in Ce's spin doesn't show that the coupling matters little.", "The polarisation is averaged over about 0.1 eV.", "Few compounds of Pa have been made, so a missing competing phase is likelier than usual.", "r²SCAN leaves the 4f electron of trivalent Ce at the Fermi level, which can make an insulator a metal. A partly filled 4f shell has several states in r²SCAN, and a calculation can end in one that is up to 0.1 eV per atom above the lowest.", "A partly filled 5f shell has several states in r²SCAN, and a calculation can end in one that is up to 0.1 eV per atom above the lowest, with another gap and another ranking of the magnetic orders. In our tests, r²SCAN's volumes for metals with moments on uranium, plutonium or americium ran from 6% too small to 15% too large.", "DFT can miss strong correlation in the 5f bands of protactinium, so the real states at the Fermi level may be quite different.", "r²SCAN+rVV10 can give a metal moments that are too large, or that the real one lacks, and can choose the wrong order.", "The moment on Ce is the spin alone, without the orbital moment, which opposes the spin and is usually larger."], "caution": "Some of these results are doubtful; see the notes after them.", "values": {"magnetic_order": "ferromagnetic", "kind_of_order_is_decided_in_this_method": false, "net_moment_μB_per_formula_unit": 2.0, "magnetisation_T": 0.12, "site_moments_μB": {"Ce": 1.04, "Pa": 0.84, "Te1": -0.04, "Te2": -0.04, "Te3": -0.05}, "spin_polarisation_at_fermi_level_percent": 31, "with_spin_orbit": {"sizes_of_spin_moments_μB": {"Ce": 1.03, "Pa": 0.78}, "net_spin_moment_μB_per_formula_unit": 1.99}, "without_it_on_the_same_k_points": {"sizes_of_spin_moments_μB": {"Ce": 1.05, "Pa": 0.93}, "net_spin_moment_μB_per_formula_unit": 2.16}, "list_of_orders_from_another_structure_or_filling": [{"order": "spins opposed in all of the Pa–Pa pairs at 4.20 Å, none at 6.18 Å, none of the Ce–Pa pairs at 3.97 Å and half at 4.96 Å", "energy_meV_per_magnetic_atom": -8.7}, {"order": "spins opposed in all of the Pa–Pa pairs at 4.20 Å, none at 6.18 Å, all of the Ce–Pa pairs at 3.97 Å and half at 4.96 Å", "energy_meV_per_magnetic_atom": -7.3}, {"order": "spins opposed in all of the Pa–Pa pairs at 4.20 Å, all at 6.18 Å, all of the Ce–Pa pairs at 3.97 Å and half at 4.96 Å", "energy_meV_per_magnetic_atom": -3.1}, {"order": "parallel spins", "energy_meV_per_magnetic_atom": 0}, {"order": "Ce opposed to Pa (spins opposed in none of the Pa–Pa pairs at 4.20 Å, none at 6.18 Å, all of the Ce–Pa pairs at 3.97 Å and all at 4.96 Å)", "energy_meV_per_magnetic_atom": 4.3}]}, "structure": {"cell": {"a": 4.22, "b": 6.191, "c": 14.406}, "sites": [["Ce", "2a", 0, 0, 0], ["Pa", "2a", 0, 0, 0.2736], ["Te", "2b", 0, 0.5, 0.3361], ["Te", "2b", 0, 0.5, 0.9297], ["Te", "4d", 0, 0.2514, 0.6427]], "relaxed_in": "r²SCAN+rVV10", "starting_structure": "a guess, made by putting other elements into another crystal's structure, and relaxing or resizing it with learned potentials"}, "ground_state": {"method": "r²SCAN+rVV10", "program": "dft", "energy_above_hull_meV_per_atom": 0}, "notes_on_the_results": {"notes": ["By their coarse meshes of k-points, the list's energies can be several meV off.", "The runs in the list of orders had another structure, spin state or filling of the orbitals than the ground state, so their energies don't measure the coupling of its spins.", "The moments on protactinium are the spins alone, without the orbital moment, which opposes the spin and is usually as large or larger. The real moments on protactinium, and their order, may be quite different, and in many such metals they vanish.", "The magnetic order is undecided, since an order that lay near or below parallel spins in rougher runs has no final run on this structure. The values are for the lowest that has one. The pairs of Pa spins that Te bridges at over 140° are Pa–Te–Pa at 6.19 Å (148°).", "This is the lowest state found from 11 collinear starts. The list's distances and energies, per Ce or Pa atom, are from rougher runs with fewer k-points, on the structure to which parallel spins first relaxed. With the two compared states relaxed and with the full k-points, the best other state, with Ce opposed to Pa, lies 11.3 meV per Ce or Pa atom higher. The list leaves out further states, from +1.5 up.", "Parallel spins gain 56 meV per Ce or Pa atom by a distortion that changes the crystal's symmetry, to which an opposed order led. Much of that gain may come from another filling of the f orbitals, and not from the atoms' moves.", "Another order, which lay 8.7 meV per Ce or Pa atom below parallel spins in the rougher runs, has no final run on this state's structure. So their lead may be smaller."]}}